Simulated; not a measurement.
{"material": "amorphous P₀.₆Mg₀.₄O₁.₆₃N₀.₁₈ on 4H-SiC", "family": "amorphous insulators on GaN and silicon carbide", "design": {"channel": "4H-SiC", "host": "P", "guest": "Mg", "share": 0.4, "nitrogen": 0.1}, "what": "one periodic stack of amorphous P₀.₆Mg₀.₄O₁.₆₃N₀.₁₈ and 4H-SiC(0001), with two interfaces", "formula": "Mg16C120H24N8O76P24Si120", "method": "Quenched from the melt with the learned potential PET-MAD, and partly relaxed in r²SCAN with the channel's inner planes held. The barriers use this stack's line-up, HSE06 edges for the channel, and dielectric-dependent PBE0 edges for the vibrating glass. The channel is two mirrored halves, whose backs are capped with hydrogen and face each other across a gap.", "check_against_measurements": {"summary": "Barriers for holes were compared with 18 photoemission values from three groups, mostly of simple oxides on GaN. A change of insulator within one group's values was 0.63 eV off, against 1.03 eV for predicting no change, but among the metal oxides alone it was hardly better than predicting no change. Barriers for electrons failed the same check (1.6 eV off, no better than no change), and oxynitrides, the interface's own dipole and the other properties are unchecked.", "properties": {"barrier for holes": {"bar": "missed, with an error in a change of 0.63 eV, where 0.5 was allowed and predicting no change gives 1.03", "least_change_taken_as_resolved": "0.65 eV"}}, "failed": {"barrier for electrons": "an error in a change of 1.63 eV, against a bar of 0.50 and 1.60 for predicting no change"}}, "known_limit": "Against 12 measured cases on GaN and SiC, ten of this method's conduction edges were within about 0.8 eV, as often high as low. MgO's was about 3 eV too low, and that of an oxide of Al and Ti 1.5 eV too high. So a change in the barrier for electrons between insulators was no better than predicting none.", "caveats": ["By our own rule, a cell is partly crystallised if its cations' strongest Bragg peak is over half a perfect crystal's. Glassy ones have 0.15 to 0.4 of it, and some lie between.", "The hybrid's gaps of these glasses can miss those of real films by about 2 eV either way. Silica's is 9.9 eV against a measured 8.9 (Afanas'ev and Stesmans, 2000), and MgO's barriers on GaN are 2.3 eV for holes and 0.1 for electrons, against a measured 1.2 and 2.8 (Supardan and colleagues, 2019)."], "quench_ps": 14.4, "partly_crystallised": false, "strongest_bragg_peak_of_the_cations": 0.204, "barriers_ev": {"electrons": 3.572, "holes": 2.028}, "r2scan_gap_at_one_k_point_ev": 2.13, "largest_force_left_ev_angstrom": 0.105, "structure_from_learned_potential": {"lattice_angstrom": [[9.228, 5.328, 0.0], [-9.228, 5.328, 0.0], [0.0, 0.0, 47.251]], "sites_fractional": [["Si", 1.0, 0.5033, 0.5785], ["Si", 0.161, 0.8324, 0.5781], ["Si", 0.9996, 0.0065, 0.5788], ["Si", 0.1699, 0.3413, 0.5823], ["Si", 0.3367, 0.6784, 0.58], ["Si", 0.336, 0.172, 0.5812], ["Si", 0.4985, 0.4991, 0.5793], ["Si", 0.6734, 0.8413, 0.5787], ["Si", 0.5018, 0.0028, 0.5789], ["Si", 0.6627, 0.3384, 0.5796], ["Si", 0.8357, 0.6687, 0.5794], ["Si", 0.8347, 0.1682, 0.5784], ["C", 0.1676, 0.669, 0.5658], ["C", 0.3317, 0.0004, 0.5678], ["C", 0.1683, 0.1717, 0.5677], ["C", 0.3358, 0.5084, 0.5677], ["C", 0.5045, 0.838, 0.5662], ["C", 0.4994, 0.336, 0.5651], ["C", 0.6679, 0.6691, 0.5681], ["C", 0.835, 0.0043, 0.5644], ["C", 0.6673, 0.1719, 0.5675], ["C", 0.8321, 0.5015, 0.5662], ["C", 0.9978, 0.8377, 0.566], ["C", 0.0009, 0.3366, 0.5674], ["Si", 0.1671, 0.6668, 0.5261], ["Si", 0.3328, 0.0002, 0.5269], ["Si", 0.1672, 0.168, 0.5273], ["Si", 0.3336, 0.5013, 0.5271], ["Si", 0.5007, 0.8337, 0.5263], ["Si", 0.4996, 0.3336, 0.5261], ["Si", 0.6669, 0.6668, 0.5269], ["Si", 0.8337, 0.0007, 0.5255], ["Si", 0.6667, 0.1678, 0.5267], ["Si", 0.8326, 0.4999, 0.5263], ["Si", 0.9994, 0.8342, 0.5262], ["Si", 0.0005, 0.3338, 0.5268], ["C", 0.1667, 0.5, 0.5135], ["C", 0.3333, 0.8333, 0.5135], ["C", 0.1667, 1.0, 0.5135], ["C", 0.3333, 0.3333, 0.5135], ["C", 0.5, 0.6667, 0.5135], ["C", 0.5, 0.1667, 0.5135], ["C", 0.6667, 0.5, 0.5135], ["C", 0.8333, 0.8333, 0.5135], ["C", 0.6667, 1.0, 0.5135], ["C", 0.8333, 0.3333, 0.5135], ["C", 0.0, 0.6667, 0.5135], ["C", 0.0, 0.1667, 0.5135], ["Si", 0.1667, 0.5, 0.4734], ["Si", 0.3333, 0.8333, 0.4734], ["Si", 0.1667, 1.0, 0.4734], ["Si", 0.3333, 0.3333, 0.4734], ["Si", 0.5, 0.6667, 0.4734], ["Si", 0.5, 0.1667, 0.4734], ["Si", 0.6667, 0.5, 0.4734], ["Si", 0.8333, 0.8333, 0.4734], ["Si", 0.6667, 1.0, 0.4734], ["Si", 0.8333, 0.3333, 0.4734], ["Si", 0.0, 0.6667, 0.4734], ["Si", 0.0, 0.1667, 0.4734], ["C", 0.1667, 0.6667, 0.46], ["C", 0.3333, 0.0, 0.46], ["C", 0.1667, 0.1667, 0.46], ["C", 0.3333, 0.5, 0.46], ["C", 0.5, 0.8333, 0.46], ["C", 0.5, 0.3333, 0.46], ["C", 0.6667, 0.6667, 0.46], ["C", 0.8333, 0.0, 0.46], ["C", 0.6667, 0.1667, 0.46], ["C", 0.8333, 0.5, 0.46], ["C", 0.0, 0.8333, 0.46], ["C", 0.0, 0.3333, 0.46], ["Si", 0.1667, 0.6667, 0.4201], ["Si", 0.3333, 0.0, 0.4201], ["Si", 0.1667, 0.1667, 0.4201], ["Si", 0.3333, 0.5, 0.4201], ["Si", 0.5, 0.8333, 0.4201], ["Si", 0.5, 0.3333, 0.4201], ["Si", 0.6667, 0.6667, 0.4201], ["Si", 0.8333, 0.0, 0.4201], ["Si", 0.6667, 0.1667, 0.4201], ["Si", 0.8333, 0.5, 0.4201], ["Si", 0.0, 0.8333, 0.4201], ["Si", 0.0, 0.3333, 0.4201], ["C", 1.0, 0.5, 0.4069], ["C", 0.1667, 0.8333, 0.4069], ["C", 0.0, 0.0, 0.4069], ["C", 0.1667, 0.3333, 0.4069], ["C", 0.3333, 0.6667, 0.4069], ["C", 0.3333, 0.1667, 0.4069], ["C", 0.5, 0.5, 0.4069], ["C", 0.6667, 0.8333, 0.4069], ["C", 0.5, 1.0, 0.4069], ["C", 0.6667, 0.3333, 0.4069], ["C", 0.8333, 0.6667, 0.4069], ["C", 0.8333, 0.1667, 0.4069], ["Si", 1.0, 0.5, 0.3668], ["Si", 0.1667, 0.8333, 0.3668], ["Si", 0.0, 0.0, 0.3668], ["Si", 0.1667, 0.3333, 0.3668], ["Si", 0.3333, 0.6667, 0.3668], ["Si", 0.3333, 0.1667, 0.3668], ["Si", 0.5, 0.5, 0.3668], ["Si", 0.6667, 0.8333, 0.3668], ["Si", 0.5, 1.0, 0.3668], ["Si", 0.6667, 0.3333, 0.3668], ["Si", 0.8333, 0.6667, 0.3668], ["Si", 0.8333, 0.1667, 0.3668], ["C", 0.1667, 0.6667, 0.3535], ["C", 0.3333, 0.0, 0.3535], ["C", 0.1667, 0.1667, 0.3535], ["C", 0.3333, 0.5, 0.3535], ["C", 0.5, 0.8333, 0.3535], ["C", 0.5, 0.3333, 0.3535], ["C", 0.6667, 0.6667, 0.3535], ["C", 0.8333, 0.0, 0.3535], ["C", 0.6667, 0.1667, 0.3535], ["C", 0.8333, 0.5, 0.3535], ["C", 0.0, 0.8333, 0.3535], ["C", 0.0, 0.3333, 0.3535], ["H", 0.1667, 0.6667, 0.3308], ["H", 0.3333, 0.0, 0.3308], ["H", 0.1667, 0.1667, 0.3308], ["H", 0.3333, 0.5, 0.3308], ["H", 0.5, 0.8333, 0.3308], ["H", 0.5, 0.3333, 0.3308], ["H", 0.6667, 0.6667, 0.3308], ["H", 0.8333, 0.0, 0.3308], ["H", 0.6667, 0.1667, 0.3308], ["H", 0.8333, 0.5, 0.3308], ["H", 0.0, 0.8333, 0.3308], ["H", 0.0, 0.3333, 0.3308], ["Si", 0.0, 0.4996, 0.0008], ["Si", 0.158, 0.8296, 0.9985], ["Si", 0.9991, 0.9992, 0.0009], ["Si", 0.1639, 0.331, 0.9996], ["Si", 0.3353, 0.6691, 0.9988], ["Si", 0.3361, 0.1714, 0.0016], ["Si", 0.4992, 0.5017, 0.003], ["Si", 0.6673, 0.8345, 0.9986], ["Si", 0.4987, 0.9995, 0.9946], ["Si", 0.6629, 0.3332, 0.0015], ["Si", 0.8285, 0.661, 0.0019], ["Si", 0.8333, 0.1702, 0.9999], ["C", 0.1673, 0.6695, 0.0126], ["C", 0.3295, 0.9981, 0.0104], ["C", 0.1663, 0.1655, 0.0132], ["C", 0.3309, 0.4999, 0.0131], ["C", 0.5001, 0.8359, 0.0122], ["C", 0.4997, 0.3347, 0.0154], ["C", 0.6664, 0.6673, 0.0138], ["C", 0.8349, 0.0022, 0.0128], ["C", 0.6628, 0.1657, 0.0121], ["C", 0.8313, 0.4967, 0.0142], ["C", 0.996, 0.8315, 0.0133], ["C", 0.0005, 0.3345, 0.0138], ["Si", 0.1675, 0.668, 0.053], ["Si", 0.3328, 0.9987, 0.0523], ["Si", 0.1664, 0.1665, 0.0535], ["Si", 0.3326, 0.5004, 0.0533], ["Si", 0.5, 0.8344, 0.0522], ["Si", 0.5001, 0.3334, 0.0545], ["Si", 0.6666, 0.6672, 0.0537], ["Si", 0.8334, 0.0004, 0.053], ["Si", 0.6655, 0.1658, 0.0526], ["Si", 0.8328, 0.4987, 0.0539], ["Si", 0.9996, 0.8332, 0.0536], ["Si", 0.0001, 0.3337, 0.0534], ["C", 0.1667, 0.5, 0.0665], ["C", 0.3333, 0.8333, 0.0665], ["C", 0.1667, 1.0, 0.0665], ["C", 0.3333, 0.3333, 0.0665], ["C", 0.5, 0.6667, 0.0665], ["C", 0.5, 0.1667, 0.0665], ["C", 0.6667, 0.5, 0.0665], ["C", 0.8333, 0.8333, 0.0665], ["C", 0.6667, 1.0, 0.0665], ["C", 0.8333, 0.3333, 0.0665], ["C", 0.0, 0.6667, 0.0665], ["C", 0.0, 0.1667, 0.0665], ["Si", 0.1667, 0.5, 0.1066], ["Si", 0.3333, 0.8333, 0.1066], ["Si", 0.1667, 1.0, 0.1066], ["Si", 0.3333, 0.3333, 0.1066], ["Si", 0.5, 0.6667, 0.1066], ["Si", 0.5, 0.1667, 0.1066], ["Si", 0.6667, 0.5, 0.1066], ["Si", 0.8333, 0.8333, 0.1066], ["Si", 0.6667, 1.0, 0.1066], ["Si", 0.8333, 0.3333, 0.1066], ["Si", 0.0, 0.6667, 0.1066], ["Si", 0.0, 0.1667, 0.1066], ["C", 0.1667, 0.6667, 0.1199], ["C", 0.3333, 0.0, 0.1199], ["C", 0.1667, 0.1667, 0.1199], ["C", 0.3333, 0.5, 0.1199], ["C", 0.5, 0.8333, 0.1199], ["C", 0.5, 0.3333, 0.1199], ["C", 0.6667, 0.6667, 0.1199], ["C", 0.8333, 0.0, 0.1199], ["C", 0.6667, 0.1667, 0.1199], ["C", 0.8333, 0.5, 0.1199], ["C", 0.0, 0.8333, 0.1199], ["C", 0.0, 0.3333, 0.1199], ["Si", 0.1667, 0.6667, 0.1599], ["Si", 0.3333, 0.0, 0.1599], ["Si", 0.1667, 0.1667, 0.1599], ["Si", 0.3333, 0.5, 0.1599], ["Si", 0.5, 0.8333, 0.1599], ["Si", 0.5, 0.3333, 0.1599], ["Si", 0.6667, 0.6667, 0.1599], ["Si", 0.8333, 0.0, 0.1599], ["Si", 0.6667, 0.1667, 0.1599], ["Si", 0.8333, 0.5, 0.1599], ["Si", 0.0, 0.8333, 0.1599], ["Si", 0.0, 0.3333, 0.1599], ["C", 1.0, 0.5, 0.1731], ["C", 0.1667, 0.8333, 0.1731], ["C", 0.0, 0.0, 0.1731], ["C", 0.1667, 0.3333, 0.1731], ["C", 0.3333, 0.6667, 0.1731], ["C", 0.3333, 0.1667, 0.1731], ["C", 0.5, 0.5, 0.1731], ["C", 0.6667, 0.8333, 0.1731], ["C", 0.5, 1.0, 0.1731], ["C", 0.6667, 0.3333, 0.1731], ["C", 0.8333, 0.6667, 0.1731], ["C", 0.8333, 0.1667, 0.1731], ["Si", 1.0, 0.5, 0.2131], ["Si", 0.1667, 0.8333, 0.2131], ["Si", 0.0, 0.0, 0.2131], ["Si", 0.1667, 0.3333, 0.2131], ["Si", 0.3333, 0.6667, 0.2131], ["Si", 0.3333, 0.1667, 0.2131], ["Si", 0.5, 0.5, 0.2131], ["Si", 0.6667, 0.8333, 0.2131], ["Si", 0.5, 1.0, 0.2131], ["Si", 0.6667, 0.3333, 0.2131], ["Si", 0.8333, 0.6667, 0.2131], ["Si", 0.8333, 0.1667, 0.2131], ["C", 0.1667, 0.6667, 0.2265], ["C", 0.3333, 0.0, 0.2265], ["C", 0.1667, 0.1667, 0.2265], ["C", 0.3333, 0.5, 0.2265], ["C", 0.5, 0.8333, 0.2265], ["C", 0.5, 0.3333, 0.2265], ["C", 0.6667, 0.6667, 0.2265], ["C", 0.8333, 0.0, 0.2265], ["C", 0.6667, 0.1667, 0.2265], ["C", 0.8333, 0.5, 0.2265], ["C", 0.0, 0.8333, 0.2265], ["C", 0.0, 0.3333, 0.2265], ["H", 0.1667, 0.6667, 0.2491], ["H", 0.3333, 0.0, 0.2491], ["H", 0.1667, 0.1667, 0.2491], ["H", 0.3333, 0.5, 0.2491], ["H", 0.5, 0.8333, 0.2491], ["H", 0.5, 0.3333, 0.2491], ["H", 0.6667, 0.6667, 0.2491], ["H", 0.8333, 0.0, 0.2491], ["H", 0.6667, 0.1667, 0.2491], ["H", 0.8333, 0.5, 0.2491], ["H", 0.0, 0.8333, 0.2491], ["H", 0.0, 0.3333, 0.2491], ["O", 0.8346, 0.1421, 0.6131], ["O", 0.7008, 0.1367, 0.7614], ["O", 0.7262, 0.3205, 0.7223], ["P", 0.41, 0.8661, 0.6341], ["O", 0.7921, 0.0642, 0.9143], ["N", 0.9271, 0.6015, 0.9195], ["P", 0.4963, 0.3302, 0.628], ["Mg", 0.5118, 0.8199, 0.9451], ["O", 0.3056, 0.6894, 0.6835], ["P", 0.8164, 0.714, 0.7074], ["P", 0.2261, 0.2122, 0.7374], ["N", 0.5006, 0.0019, 0.9587], ["Mg", 0.6934, 0.1514, 0.9385], ["Mg", 0.3592, 0.0529, 0.8203], ["N", 0.1018, 0.8044, 0.9599], ["O", 0.3721, 0.6858, 0.8147], ["O", 0.7824, 0.9095, 0.8723], ["Mg", 0.389, 0.0402, 0.9275], ["P", 0.4605, 0.7294, 0.6782], ["P", 0.6911, 0.1696, 0.7278], ["N", 0.3609, 0.1928, 0.6162], ["O", 0.0353, 0.3449, 0.9187], ["O", 0.5873, 0.3788, 0.8163], ["Mg", 0.1799, 0.4912, 0.9451], ["O", 0.9895, 0.0112, 0.7743], ["P", 0.0985, 0.6988, 0.7577], ["O", 0.2021, 0.0345, 0.9277], ["N", 0.0612, 0.8213, 0.7645], ["O", 0.7048, 0.8692, 0.6135], ["O", 0.5645, 0.8277, 0.9056], ["O", 0.4777, 0.6052, 0.667], ["P", 0.0724, 0.9242, 0.943], ["O", 0.2436, 0.3716, 0.6821], ["Mg", 0.9755, 0.5616, 0.8597], ["O", 0.0123, 0.9996, 0.964], ["O", 0.9733, 0.0068, 0.6139], ["O", 0.335, 0.6613, 0.9642], ["O", 0.0447, 0.209, 0.8074], ["O", 0.8393, 0.1797, 0.966], ["O", 0.1441, 0.0451, 0.7324], ["O", 0.9719, 0.5484, 0.7593], ["O", 0.5124, 0.9913, 0.6135], ["O", 0.522, 0.8498, 0.6534], ["O", 0.6363, 0.3404, 0.9651], ["O", 0.0662, 0.4444, 0.7025], ["P", 0.1344, 0.3865, 0.8926], ["P", 0.5281, 0.0212, 0.763], ["Mg", 0.3825, 0.7286, 0.733], ["O", 0.858, 0.6624, 0.6146], ["O", 0.7615, 0.6508, 0.8211], ["O", 0.5545, 0.8039, 0.7039], ["P", 0.6207, 0.3508, 0.8489], ["O", 0.7093, 0.6499, 0.9032], ["Mg", 0.9752, 0.1675, 0.9404], ["O", 0.3674, 0.2091, 0.9666], ["O", 0.4856, 0.3552, 0.9231], ["O", 0.29, 0.4841, 0.9052], ["O", 0.1189, 0.2633, 0.7267], ["O", 0.1149, 0.2578, 0.8756], ["O", 0.4959, 0.8679, 0.7629], ["O", 0.4539, 0.0662, 0.7839], ["Mg", 0.7864, 0.5018, 0.741], ["P", 0.6978, 0.9509, 0.8917], ["O", 0.1771, 0.3623, 0.6155], ["O", 0.5017, 0.3605, 0.659], ["P", 0.9622, 0.625, 0.9521], ["O", 0.3834, 0.9696, 0.8879], ["O", 0.2697, 0.8451, 0.8272], ["O", 0.5696, 0.4352, 0.8662], ["O", 0.2172, 0.7112, 0.7807], ["Mg", 0.7766, 0.9412, 0.6971], ["O", 0.8341, 0.6388, 0.967], ["P", 0.4241, 0.5809, 0.8275], ["O", 0.3102, 0.8951, 0.6496], ["P", 0.531, 0.0908, 0.8791], ["O", 0.1231, 0.7998, 0.6121], ["N", 0.8676, 0.8522, 0.7303], ["O", 0.2968, 0.4359, 0.832], ["P", 0.8382, 0.0093, 0.6271], ["N", 0.0039, 0.5154, 0.9647], ["O", 0.3152, 0.5223, 0.7259], ["Mg", 0.3168, 0.4409, 0.6449], ["O", 0.7811, 0.4052, 0.8513], ["O", 0.7611, 0.1082, 0.7098], ["O", 0.0907, 0.4724, 0.8722], ["O", 0.8043, 0.7793, 0.6801], ["O", 0.645, 0.3499, 0.6148], ["P", 0.4998, 0.3503, 0.954], ["O", 0.4972, 0.4766, 0.6143], ["P", 0.8679, 0.6942, 0.904], ["P", 0.6487, 0.5368, 0.8024], ["O", 0.944, 0.8494, 0.9213], ["O", 0.9229, 0.6567, 0.7101], ["O", 0.1544, 0.3193, 0.9656], ["O", 0.6698, 0.579, 0.7159], ["O", 0.6381, 0.0322, 0.8706], ["O", 0.683, 0.5247, 0.7727], ["O", 0.5969, 0.1842, 0.906], ["O", 0.0082, 0.6595, 0.6574], ["P", 0.186, 0.4137, 0.7079], ["O", 0.3453, 0.7192, 0.6149], ["O", 0.5046, 0.4852, 0.9676], ["O", 0.1948, 0.7311, 0.7312], ["O", 0.5147, 0.0641, 0.7303], ["N", 0.52, 0.1758, 0.8515], ["O", 0.1923, 0.0789, 0.812], ["P", 0.0044, 0.9132, 0.7502], ["O", 0.9971, 0.5274, 0.6132], ["O", 0.2323, 0.2353, 0.7705], ["O", 0.3711, 0.2861, 0.7244], ["O", 0.0971, 0.5739, 0.8247], ["O", 0.5215, 0.6513, 0.8524], ["O", 0.5136, 0.5668, 0.8017], ["Mg", 0.7355, 0.7205, 0.8578], ["P", 0.1139, 0.1324, 0.7942], ["Mg", 0.0934, 0.6407, 0.6939], ["O", 0.8379, 0.0213, 0.6578], ["Mg", 0.4812, 0.4521, 0.6966], ["O", 0.9216, 0.7149, 0.8734], ["P", 0.9968, 0.663, 0.6268], ["Mg", 0.0938, 0.3422, 0.8389], ["O", 0.6709, 0.8273, 0.9653], ["P", 0.2313, 0.7044, 0.8137], ["Mg", 0.4889, 0.5046, 0.8952]]}, "structure_after_r2scan": {"lattice_angstrom": [[9.228, 5.328, 0.0], [-9.228, 5.328, 0.0], [0.0, 0.0, 47.251]], "sites_fractional": [["Si", 0.0, 0.5017, 0.5787], ["Si", 0.1613, 0.8308, 0.5784], ["Si", 0.9999, 0.0045, 0.5789], ["Si", 0.1695, 0.3392, 0.5826], ["Si", 0.3361, 0.6761, 0.5802], ["Si", 0.336, 0.1696, 0.5814], ["Si", 0.4984, 0.4968, 0.5797], ["Si", 0.673, 0.8389, 0.5788], ["Si", 0.5016, 0.0004, 0.5794], ["Si", 0.6632, 0.3362, 0.5797], ["Si", 0.836, 0.6669, 0.5799], ["Si", 0.8347, 0.166, 0.579], ["C", 0.1674, 0.6674, 0.5658], ["C", 0.332, 0.9985, 0.5678], ["C", 0.1683, 0.1699, 0.5678], ["C", 0.3359, 0.5066, 0.5679], ["C", 0.5044, 0.8362, 0.5663], ["C", 0.4996, 0.3342, 0.5651], ["C", 0.6679, 0.6671, 0.5684], ["C", 0.835, 0.0026, 0.5646], ["C", 0.6674, 0.1696, 0.5678], ["C", 0.8322, 0.4999, 0.5663], ["C", 0.9981, 0.8361, 0.5662], ["C", 0.0003, 0.3348, 0.5676], ["Si", 0.1671, 0.6665, 0.5263], ["Si", 0.3327, 0.9997, 0.5271], ["Si", 0.1673, 0.1676, 0.5274], ["Si", 0.3336, 0.5012, 0.5273], ["Si", 0.5007, 0.8334, 0.5265], ["Si", 0.4996, 0.3333, 0.5263], ["Si", 0.6669, 0.6664, 0.5271], ["Si", 0.8337, 0.0006, 0.5257], ["Si", 0.6667, 0.1674, 0.5269], ["Si", 0.8325, 0.4996, 0.5265], ["Si", 0.9995, 0.834, 0.5264], ["Si", 0.0003, 0.3334, 0.5271], ["C", 0.1667, 0.5, 0.5135], ["C", 0.3333, 0.8333, 0.5135], ["C", 0.1667, 1.0, 0.5135], ["C", 0.3333, 0.3333, 0.5135], ["C", 0.5, 0.6667, 0.5135], ["C", 0.5, 0.1667, 0.5135], ["C", 0.6667, 0.5, 0.5135], ["C", 0.8333, 0.8333, 0.5135], ["C", 0.6667, 1.0, 0.5135], ["C", 0.8333, 0.3333, 0.5135], ["C", 0.0, 0.6667, 0.5135], ["C", 0.0, 0.1667, 0.5135], ["Si", 0.1667, 0.5, 0.4734], ["Si", 0.3333, 0.8333, 0.4734], ["Si", 0.1667, 1.0, 0.4734], ["Si", 0.3333, 0.3333, 0.4734], ["Si", 0.5, 0.6667, 0.4734], ["Si", 0.5, 0.1667, 0.4734], ["Si", 0.6667, 0.5, 0.4734], ["Si", 0.8333, 0.8333, 0.4734], ["Si", 0.6667, 1.0, 0.4734], ["Si", 0.8333, 0.3333, 0.4734], ["Si", 0.0, 0.6667, 0.4734], ["Si", 0.0, 0.1667, 0.4734], ["C", 0.1667, 0.6667, 0.46], ["C", 0.3333, 0.0, 0.46], ["C", 0.1667, 0.1667, 0.46], ["C", 0.3333, 0.5, 0.46], ["C", 0.5, 0.8333, 0.46], ["C", 0.5, 0.3333, 0.46], ["C", 0.6667, 0.6667, 0.46], ["C", 0.8333, 0.0, 0.46], ["C", 0.6667, 0.1667, 0.46], ["C", 0.8333, 0.5, 0.46], ["C", 0.0, 0.8333, 0.46], ["C", 0.0, 0.3333, 0.46], ["Si", 0.1667, 0.6667, 0.4201], ["Si", 0.3333, 0.0, 0.4201], ["Si", 0.1667, 0.1667, 0.4201], ["Si", 0.3333, 0.5, 0.4201], ["Si", 0.5, 0.8333, 0.4201], ["Si", 0.5, 0.3333, 0.4201], ["Si", 0.6667, 0.6667, 0.4201], ["Si", 0.8333, 0.0, 0.4201], ["Si", 0.6667, 0.1667, 0.4201], ["Si", 0.8333, 0.5, 0.4201], ["Si", 0.0, 0.8333, 0.4201], ["Si", 0.0, 0.3333, 0.4201], ["C", 1.0, 0.5, 0.4069], ["C", 0.1667, 0.8333, 0.4069], ["C", 0.0, 0.0, 0.4069], ["C", 0.1667, 0.3333, 0.4069], ["C", 0.3333, 0.6667, 0.4069], ["C", 0.3333, 0.1667, 0.4069], ["C", 0.5, 0.5, 0.4069], ["C", 0.6667, 0.8333, 0.4069], ["C", 0.5, 1.0, 0.4069], ["C", 0.6667, 0.3333, 0.4069], ["C", 0.8333, 0.6667, 0.4069], ["C", 0.8333, 0.1667, 0.4069], ["Si", 1.0, 0.5, 0.3668], ["Si", 0.1667, 0.8333, 0.3668], ["Si", 0.0, 0.0, 0.3668], ["Si", 0.1667, 0.3333, 0.3668], ["Si", 0.3333, 0.6667, 0.3668], ["Si", 0.3333, 0.1667, 0.3668], ["Si", 0.5, 0.5, 0.3668], ["Si", 0.6667, 0.8333, 0.3668], ["Si", 0.5, 1.0, 0.3668], ["Si", 0.6667, 0.3333, 0.3668], ["Si", 0.8333, 0.6667, 0.3668], ["Si", 0.8333, 0.1667, 0.3668], ["C", 0.1667, 0.6667, 0.3535], ["C", 0.3333, 0.0, 0.3535], ["C", 0.1667, 0.1667, 0.3535], ["C", 0.3333, 0.5, 0.3535], ["C", 0.5, 0.8333, 0.3535], ["C", 0.5, 0.3333, 0.3535], ["C", 0.6667, 0.6667, 0.3535], ["C", 0.8333, 0.0, 0.3535], ["C", 0.6667, 0.1667, 0.3535], ["C", 0.8333, 0.5, 0.3535], ["C", 0.0, 0.8333, 0.3535], ["C", 0.0, 0.3333, 0.3535], ["H", 0.1667, 0.6667, 0.3308], ["H", 0.3333, 0.0, 0.3308], ["H", 0.1667, 0.1667, 0.3308], ["H", 0.3333, 0.5, 0.3308], ["H", 0.5, 0.8333, 0.3308], ["H", 0.5, 0.3333, 0.3308], ["H", 0.6667, 0.6667, 0.3308], ["H", 0.8333, 0.0, 0.3308], ["H", 0.6667, 0.1667, 0.3308], ["H", 0.8333, 0.5, 0.3308], ["H", 0.0, 0.8333, 0.3308], ["H", 0.0, 0.3333, 0.3308], ["Si", 0.9997, 0.4975, 0.0011], ["Si", 0.1583, 0.8277, 0.9988], ["Si", 0.9992, 0.9973, 0.0008], ["Si", 0.163, 0.3288, 0.9998], ["Si", 0.3345, 0.6661, 0.999], ["Si", 0.3358, 0.1701, 0.0017], ["Si", 0.4987, 0.4997, 0.003], ["Si", 0.6672, 0.8321, 0.9989], ["Si", 0.498, 0.9964, 0.9946], ["Si", 0.6626, 0.3316, 0.0016], ["Si", 0.8284, 0.6593, 0.0019], ["Si", 0.8328, 0.1682, 0.9999], ["C", 0.1673, 0.6677, 0.0129], ["C", 0.3295, 0.997, 0.0105], ["C", 0.1659, 0.1636, 0.0133], ["C", 0.3306, 0.4977, 0.0133], ["C", 0.4997, 0.8334, 0.0123], ["C", 0.4995, 0.3333, 0.0155], ["C", 0.6662, 0.6652, 0.0138], ["C", 0.8348, 0.0005, 0.0127], ["C", 0.6625, 0.1642, 0.0121], ["C", 0.8308, 0.4951, 0.0144], ["C", 0.9958, 0.8299, 0.0134], ["C", 0.9996, 0.3323, 0.014], ["Si", 0.1676, 0.6678, 0.0529], ["Si", 0.3326, 0.9984, 0.0522], ["Si", 0.1663, 0.1661, 0.0534], ["Si", 0.3325, 0.4999, 0.0532], ["Si", 0.4999, 0.8339, 0.0522], ["Si", 0.5001, 0.3332, 0.0545], ["Si", 0.6666, 0.6668, 0.0536], ["Si", 0.8336, 0.0001, 0.0529], ["Si", 0.6655, 0.1656, 0.0525], ["Si", 0.8325, 0.4983, 0.0538], ["Si", 0.9994, 0.833, 0.0535], ["Si", 0.9999, 0.3333, 0.0533], ["C", 0.1667, 0.5, 0.0665], ["C", 0.3333, 0.8333, 0.0665], ["C", 0.1667, 1.0, 0.0665], ["C", 0.3333, 0.3333, 0.0665], ["C", 0.5, 0.6667, 0.0665], ["C", 0.5, 0.1667, 0.0665], ["C", 0.6667, 0.5, 0.0665], ["C", 0.8333, 0.8333, 0.0665], ["C", 0.6667, 1.0, 0.0665], ["C", 0.8333, 0.3333, 0.0665], ["C", 0.0, 0.6667, 0.0665], ["C", 0.0, 0.1667, 0.0665], ["Si", 0.1667, 0.5, 0.1066], ["Si", 0.3333, 0.8333, 0.1066], ["Si", 0.1667, 1.0, 0.1066], ["Si", 0.3333, 0.3333, 0.1066], ["Si", 0.5, 0.6667, 0.1066], ["Si", 0.5, 0.1667, 0.1066], ["Si", 0.6667, 0.5, 0.1066], ["Si", 0.8333, 0.8333, 0.1066], ["Si", 0.6667, 1.0, 0.1066], ["Si", 0.8333, 0.3333, 0.1066], ["Si", 0.0, 0.6667, 0.1066], ["Si", 0.0, 0.1667, 0.1066], ["C", 0.1667, 0.6667, 0.1199], ["C", 0.3333, 0.0, 0.1199], ["C", 0.1667, 0.1667, 0.1199], ["C", 0.3333, 0.5, 0.1199], ["C", 0.5, 0.8333, 0.1199], ["C", 0.5, 0.3333, 0.1199], ["C", 0.6667, 0.6667, 0.1199], ["C", 0.8333, 0.0, 0.1199], ["C", 0.6667, 0.1667, 0.1199], ["C", 0.8333, 0.5, 0.1199], ["C", 0.0, 0.8333, 0.1199], ["C", 0.0, 0.3333, 0.1199], ["Si", 0.1667, 0.6667, 0.1599], ["Si", 0.3333, 0.0, 0.1599], ["Si", 0.1667, 0.1667, 0.1599], ["Si", 0.3333, 0.5, 0.1599], ["Si", 0.5, 0.8333, 0.1599], ["Si", 0.5, 0.3333, 0.1599], ["Si", 0.6667, 0.6667, 0.1599], ["Si", 0.8333, 0.0, 0.1599], ["Si", 0.6667, 0.1667, 0.1599], ["Si", 0.8333, 0.5, 0.1599], ["Si", 0.0, 0.8333, 0.1599], ["Si", 0.0, 0.3333, 0.1599], ["C", 1.0, 0.5, 0.1731], ["C", 0.1667, 0.8333, 0.1731], ["C", 0.0, 0.0, 0.1731], ["C", 0.1667, 0.3333, 0.1731], ["C", 0.3333, 0.6667, 0.1731], ["C", 0.3333, 0.1667, 0.1731], ["C", 0.5, 0.5, 0.1731], ["C", 0.6667, 0.8333, 0.1731], ["C", 0.5, 1.0, 0.1731], ["C", 0.6667, 0.3333, 0.1731], ["C", 0.8333, 0.6667, 0.1731], ["C", 0.8333, 0.1667, 0.1731], ["Si", 1.0, 0.5, 0.2131], ["Si", 0.1667, 0.8333, 0.2131], ["Si", 0.0, 0.0, 0.2131], ["Si", 0.1667, 0.3333, 0.2131], ["Si", 0.3333, 0.6667, 0.2131], ["Si", 0.3333, 0.1667, 0.2131], ["Si", 0.5, 0.5, 0.2131], ["Si", 0.6667, 0.8333, 0.2131], ["Si", 0.5, 1.0, 0.2131], ["Si", 0.6667, 0.3333, 0.2131], ["Si", 0.8333, 0.6667, 0.2131], ["Si", 0.8333, 0.1667, 0.2131], ["C", 0.1667, 0.6667, 0.2265], ["C", 0.3333, 0.0, 0.2265], ["C", 0.1667, 0.1667, 0.2265], ["C", 0.3333, 0.5, 0.2265], ["C", 0.5, 0.8333, 0.2265], ["C", 0.5, 0.3333, 0.2265], ["C", 0.6667, 0.6667, 0.2265], ["C", 0.8333, 0.0, 0.2265], ["C", 0.6667, 0.1667, 0.2265], ["C", 0.8333, 0.5, 0.2265], ["C", 0.0, 0.8333, 0.2265], ["C", 0.0, 0.3333, 0.2265], ["H", 0.1667, 0.6667, 0.2491], ["H", 0.3333, 0.0, 0.2491], ["H", 0.1667, 0.1667, 0.2491], ["H", 0.3333, 0.5, 0.2491], ["H", 0.5, 0.8333, 0.2491], ["H", 0.5, 0.3333, 0.2491], ["H", 0.6667, 0.6667, 0.2491], ["H", 0.8333, 0.0, 0.2491], ["H", 0.6667, 0.1667, 0.2491], ["H", 0.8333, 0.5, 0.2491], ["H", 0.0, 0.8333, 0.2491], ["H", 0.0, 0.3333, 0.2491], ["O", 0.8348, 0.1381, 0.6137], ["O", 0.7065, 0.1212, 0.7632], ["O", 0.7353, 0.3049, 0.724], ["P", 0.4101, 0.8615, 0.6346], ["O", 0.7908, 0.0568, 0.9145], ["N", 0.9301, 0.5982, 0.9199], ["P", 0.4977, 0.3256, 0.6281], ["Mg", 0.5111, 0.8128, 0.9453], ["O", 0.3021, 0.676, 0.682], ["P", 0.8178, 0.6975, 0.7083], ["P", 0.2276, 0.1988, 0.7384], ["N", 0.4989, 0.9952, 0.9589], ["Mg", 0.6909, 0.143, 0.9385], ["Mg", 0.3572, 0.0364, 0.8206], ["N", 0.1018, 0.8011, 0.9604], ["O", 0.3766, 0.6759, 0.8165], ["O", 0.7857, 0.9039, 0.8726], ["Mg", 0.388, 0.0289, 0.927], ["P", 0.4575, 0.7175, 0.6777], ["P", 0.7003, 0.1543, 0.7294], ["N", 0.3621, 0.1883, 0.6163], ["O", 0.0349, 0.3396, 0.9186], ["O", 0.5871, 0.3671, 0.8168], ["Mg", 0.1799, 0.4874, 0.9448], ["O", 0.9899, 0.9931, 0.7755], ["P", 0.1046, 0.6855, 0.7581], ["O", 0.2052, 0.0297, 0.9279], ["N", 0.0708, 0.8109, 0.765], ["O", 0.705, 0.8655, 0.6136], ["O", 0.5667, 0.8178, 0.906], ["O", 0.4764, 0.5945, 0.6665], ["P", 0.074, 0.9199, 0.9429], ["O", 0.2436, 0.3537, 0.6824], ["Mg", 0.9746, 0.5516, 0.8584], ["O", 0.0149, 0.9969, 0.9638], ["O", 0.9737, 0.0036, 0.614], ["O", 0.334, 0.6568, 0.9645], ["O", 0.0444, 0.1937, 0.8082], ["O", 0.838, 0.1761, 0.966], ["O", 0.1422, 0.0323, 0.7329], ["O", 0.9774, 0.5359, 0.7605], ["O", 0.5117, 0.9877, 0.614], ["O", 0.5212, 0.8415, 0.6533], ["O", 0.6347, 0.3376, 0.9654], ["O", 0.0695, 0.4315, 0.7031], ["P", 0.1349, 0.3816, 0.8925], ["P", 0.5339, 0.0049, 0.7641], ["Mg", 0.3885, 0.716, 0.734], ["O", 0.86, 0.6611, 0.615], ["O", 0.7657, 0.6374, 0.8218], ["O", 0.5518, 0.791, 0.7034], ["P", 0.62, 0.3365, 0.8493], ["O", 0.7142, 0.6445, 0.9023], ["Mg", 0.9741, 0.1638, 0.9404], ["O", 0.3667, 0.2081, 0.9668], ["O", 0.4869, 0.3531, 0.9232], ["O", 0.2899, 0.4787, 0.9054], ["O", 0.1233, 0.2541, 0.7279], ["O", 0.1159, 0.253, 0.8756], ["O", 0.5045, 0.8524, 0.7639], ["O", 0.4567, 0.0472, 0.7847], ["Mg", 0.7909, 0.4865, 0.7421], ["P", 0.6986, 0.9423, 0.892], ["O", 0.1762, 0.3582, 0.6157], ["O", 0.5036, 0.3537, 0.6591], ["P", 0.9632, 0.6222, 0.9524], ["O", 0.3809, 0.953, 0.8878], ["O", 0.2656, 0.8281, 0.8278], ["O", 0.568, 0.4167, 0.8673], ["O", 0.2252, 0.6982, 0.7809], ["Mg", 0.7781, 0.9242, 0.6973], ["O", 0.8348, 0.6354, 0.9672], ["P", 0.4277, 0.5685, 0.8281], ["O", 0.3128, 0.8917, 0.6506], ["P", 0.5275, 0.0761, 0.879], ["O", 0.1248, 0.7984, 0.6126], ["N", 0.8684, 0.8339, 0.7316], ["O", 0.2996, 0.4235, 0.8323], ["P", 0.8383, 0.0044, 0.6273], ["N", 0.004, 0.5123, 0.9652], ["O", 0.3227, 0.5111, 0.7248], ["Mg", 0.3152, 0.4266, 0.6453], ["O", 0.7803, 0.3895, 0.8518], ["O", 0.7714, 0.0921, 0.7121], ["O", 0.0922, 0.4685, 0.8724], ["O", 0.8069, 0.7647, 0.6812], ["O", 0.6459, 0.346, 0.6149], ["P", 0.4992, 0.3477, 0.954], ["O", 0.4959, 0.471, 0.6146], ["P", 0.8724, 0.6893, 0.9036], ["P", 0.652, 0.5248, 0.803], ["O", 0.9469, 0.8453, 0.921], ["O", 0.9241, 0.6397, 0.711], ["O", 0.1519, 0.3164, 0.966], ["O", 0.6709, 0.5627, 0.7165], ["O", 0.6374, 0.0211, 0.8709], ["O", 0.6873, 0.5126, 0.7734], ["O", 0.5896, 0.1699, 0.906], ["O", 0.0102, 0.6562, 0.6577], ["P", 0.1889, 0.4001, 0.7081], ["O", 0.3432, 0.7167, 0.6149], ["O", 0.5042, 0.4826, 0.9677], ["O", 0.1994, 0.7152, 0.7315], ["O", 0.5237, 0.0489, 0.7314], ["N", 0.5182, 0.1607, 0.8513], ["O", 0.1905, 0.063, 0.8133], ["P", 0.0073, 0.898, 0.751], ["O", 0.9979, 0.5256, 0.6134], ["O", 0.2318, 0.2192, 0.7714], ["O", 0.3733, 0.2721, 0.7257], ["O", 0.0987, 0.557, 0.824], ["O", 0.5248, 0.6355, 0.8535], ["O", 0.519, 0.5585, 0.8023], ["Mg", 0.7443, 0.7186, 0.8574], ["P", 0.1133, 0.1165, 0.7951], ["Mg", 0.0946, 0.6278, 0.6941], ["O", 0.8381, 0.011, 0.6581], ["Mg", 0.48, 0.441, 0.6977], ["O", 0.9285, 0.71, 0.8731], ["P", 0.9986, 0.6612, 0.6271], ["Mg", 0.0949, 0.3352, 0.8385], ["O", 0.671, 0.8241, 0.9656], ["P", 0.2337, 0.6901, 0.814], ["Mg", 0.49, 0.4996, 0.894]]}, "definitions": "The barrier for holes is the channel's valence edge less the insulator's, and that for electrons is the insulator's conduction edge less the channel's. By our own rule, the glass's valence edge passes over one filled level for every 20 anions, which in oxides usually puts it 0.2 to 0.7 eV under the highest, and with nitrogen can put it further. Its conduction edge passes over up to as many empty levels that are spread over fewer than ten atoms.", "run_times": ["r²SCAN and HSE06 on the channel's crystal (8 atoms): 8 s on 16 vCPUs (Intel Xeon).", "melt, quench and vibrations of the glass with PET-MAD, 6 runs (118 atoms): 2,331 to 2,691 s each on 4 vCPUs (AMD EPYC).", "r²SCAN relaxation of the glass in the DFT code, 5 runs (118 atoms): 237 to 1,331 s each on 16 vCPUs (Intel Xeon).", "levels of the glass in the DFT code, once with HSE06 and twice with dielectric-dependent PBE0, 5 runs (118 atoms): 442 to 679 s each on 16 vCPUs (Intel Xeon).", "r²SCAN relaxation of the glass in the DFT code, with no result: 1,671 s on 16 vCPUs (Intel Xeon).", "melt and quench of the insulator on the channel with PET-MAD, 10 runs (292 atoms): 684 to 2,014 s each on 16 vCPUs (AMD EPYC, Intel Xeon).", "r²SCAN relaxation of the stack in the DFT code, 10 runs (388 atoms): 291 to 726 s each on 16 vCPUs (AMD EPYC, Intel Xeon)."]}